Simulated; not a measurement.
{"formula": "Fe5Si3", "space_group": "I4/mcm", "property": "magnetic ground state among collinear orders", "method": {"name": "r²SCAN", "program": "dft", "known_error": "On metals of V to Ni other than oxides and halides in our tests, it told rightly whether a magnet has a net moment or is an antiferromagnet in 82 of 96, made strong magnets' net moments 14% too large on average, and gave moments to 13 of 22 that have no magnetic order. Its competing phases and elements may have used any of our builds. Put on one zero, their energies agreed within 0.13 meV per atom in nine of ten, but about one magnetic run in fifty ended in another state."}, "notes": ["The moments are spins alone, and a site's is that within a sphere whose radius is about 0.4 of its atom's shortest bond.", "A label such as Fe1 counts that element's sites, in the structure's order.", "r²SCAN puts the magnetic metals Cr, Fe and Co too low in energy beside many of their compounds, so one that has been made can seem unstable, most of all where that element is among its competing phases.", "Plain r²SCAN's moments in the antiferromagnetic metals that we tested were about right where the measured ones are large, but 1 to 2 μB too high where those are about 2 μB or less. Plain r²SCAN also gives moments, small or large, to many metals that have no magnetic order."], "caution": "Some of these results are doubtful; see the notes after them.", "structure": {"cell": {"a": 8.871, "c": 4.603}, "sites": [["Fe", "4b", 0, 0.5, 0.25], ["Fe", "16k", 0.0753, 0.2216, 0], ["Si", "4a", 0, 0, 0.25], ["Si", "8h", 0.1651, 0.6651, 0]], "relaxed_in": "r²SCAN", "starting_structure": "a calculated one from the Alexandria database"}, "values": {"magnetic_order": "antiferromagnetic", "kind_of_order_is_decided_in_this_method": true, "net_moment_μB_per_formula_unit": 0.0, "site_moments_μB": {"Fe1": [2.26, -2.26], "Fe2": [2.17, -2.17, 2.07, -2.07], "Si2": [0.12, -0.12, 0.04, -0.04]}, "list_of_orders": [{"order": "the ground state's order (spins opposed in none of the Fe1–Fe1 pairs at 2.30 Å, none of the Fe2–Fe2 pairs at 2.53 Å, none of the Fe1–Fe2 pairs at 2.81 Å and half of the Fe2–Fe2 pairs at 2.92 Å)", "energy_meV_per_magnetic_atom": -10.9}, {"order": "parallel spins", "energy_meV_per_magnetic_atom": 0}, {"order": "spins opposed in none of the Fe1–Fe1 pairs at 2.30 Å, none of the Fe2–Fe2 pairs at 2.53 Å, none of the Fe1–Fe2 pairs at 2.81 Å and all of the Fe2–Fe2 pairs at 2.92 Å", "energy_meV_per_magnetic_atom": 6.6}, {"order": "spins opposed in all of the Fe1–Fe1 pairs at 2.30 Å, all of the Fe2–Fe2 pairs at 2.53 Å, half of the Fe1–Fe2 pairs at 2.81 Å and none of the Fe2–Fe2 pairs at 2.92 Å", "energy_meV_per_magnetic_atom": 170}]}, "measured": ["Measured on Fe5Si3 (D8_8 (Mn5Si3 type), P63/mcm): saturation moment per atom 0.606 μB (0 K)."], "ground_state": {"method": "r²SCAN", "program": "dft", "energy_above_hull_meV_per_atom": 9}, "notes_on_the_results": {"notes": ["By their coarse meshes of k-points, the list's energies can be several meV off.", "Spins are parallel out to 2.81 Å, and opposed in half of the Fe2–Fe2 pairs at 2.94 Å and in half at 3.89 Å.", "This is the lowest state found from 18 collinear starts. The list's distances and energies, per Fe, are from rougher runs with fewer k-points, on the structure relaxed from parallel spins. With the two compared states relaxed and with the full k-points, this state lies 14.1 meV per Fe below parallel spins. The list leaves out further states, from +94 up."]}}